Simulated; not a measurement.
{"material": "Pt(111) on NaCl(001) (rock salt structure)", "family": "metal films on oxides and halides", "design": {"metal": "Pt(111)", "substrate": "NaCl(001)"}, "interface": "Pt(111) on NaCl(001) (rock salt structure)", "metal_structure": "fcc", "model": "A clean film on a clean face, at 0 K. It is strained to a common cell with at least six of its atoms to a layer, and never to a smaller one or a multiple of that, even where the two lattices match, so it usually meets the face at many different sites. The work of adhesion is the work to part them, or twice the metal's surface energy if that is less. The contact angle follows from it by the Young–Dupré equation.", "method": "r²SCAN+rVV10 with PAW at 450 eV, in the DFT code. The learned potential PET-MAD searched for the face's reconstruction and the film's placing, and DFT relaxed the lowest that it found, with the ceramic's lower half held and the film's outer layers rigid. There is no dipole correction. Each material's crystal and surface energy, and an insulator's band edges, were calculated once beforehand, and aren't among this design's timed runs.", "check_against_measurements": {"summary": "The work of adhesion was compared with published wetting, mostly read at second hand (Harding 1970, Ogino 1973, Li 1992, Gladkikh 2015, and others). Nearly all is of liquid drops, whose works were divided by 0.78, the median ratio of the liquids' measured tensions to the calculated surface energies. On 46 pairs, changes were 0.73 J/m² off, against 0.84 for predicting none, but changes of substrate alone were no better than predicting none, and Fe, Co and Ni on silica came out about 1 J/m² too low. So the least change is supported only for a change of metal. A single contact angle, fitted to all pairs, does better, at 0.60. Pairs that reacted in the laboratory were left out, though some are allowed here, such as Ti on MgO. The angle was not scored, and the height and the barrier are unchecked. Three pairs that were found later, on Y₂O₃ and BaTiO₃, were missed by 0.4 to 0.6 J/m², and leave those figures nearly as they are. Only 16 of the listed crystals were compared, so the rest are unchecked, as are films of Sb, Bi and compounds.", "properties": {"work of adhesion": {"bar": "missed, with an error in a change of 0.73 J/m² where at most 0.45 was allowed, and 73% of signs right where 80% were needed", "least_change_taken_as_resolved": "0.8 J/m²"}}, "failed": {"a work of adhesion's change between two substrates": "an error in a change of 0.68 J/m², against a bar of 0.45 and 0.60 for predicting no change"}}, "work_of_adhesion_J_per_m2": 0.54, "work_to_part_J_per_m2": 0.54, "work_to_part_before_sides_relax_J_per_m2": 0.57, "work_to_part_by_PET_MAD_J_per_m2": 0.29, "given_back_as_sides_relax_J_per_m2": {"film": 0.01, "ceramic": 0.02}, "contact_angle_degrees": 138, "metal_surface_energy_J_per_m2": 2.1, "ceramic_surface_energy_mean_of_both_faces_J_per_m2": 0.27, "first_layer_above_highest_ceramic_atom_angstrom": 2.72, "first_layer_to_nearest_ceramic_atom": {"Pt–Na": {"least_angstrom": 3.03, "mean_angstrom": 3.35, "film_atoms": 16, "film_atoms_near_the_least": 9, "near_means_within_angstrom": 0.35}, "Pt–Cl": {"least_angstrom": 2.61, "mean_angstrom": 3.37, "film_atoms": 16, "film_atoms_near_the_least": 2, "near_means_within_angstrom": 0.35}}, "in_the_top_angstrom_of_a_cell_of_the_bare_face": "1 Cl and 1 Na", "area_angstrom2": 108.5, "film_principal_strains": [0.0132, 0.0028], "angle_as_laid_between_film_shortest_in_plane_bond_and_face_shortest_repeat_degrees": 15.3, "k_mesh": [5, 2, 1], "electron_barrier_with_HSE06_edges_eV": 3.73, "ceramic_HSE06_gap_on_its_mesh_eV": 6.65, "barrier_range_over_the_middle_atoms_eV": 0.44, "barrier_definition": "The bulk's HSE06 conduction edge, lined up on the electrostatic potential at the slab's middle atoms, less the slab's r²SCAN+rVV10 Fermi level. The range is the span of those atoms' line-ups. That span is between single sites of a thin, relaxed slab, and isn't the mean's error. In 173 test designs the innermost atoms alone moved the mean by at most about 0.25 eV.", "bulk_HSE06_and_r2SCAN_edges_seconds_on_16_CPUs": 3, "structure_relaxed_by_PET_MAD": {"cell_angstrom": [[3.937, 3.937, 0.0], [-15.746, 11.81, 0.0], [0.0, 0.0, 26.397]], "elements": ["Na", "Na", "Na", "Na", "Na", "Na", "Na", "Cl", "Cl", "Cl", "Cl", "Cl", "Cl", "Cl", "Na", "Na", "Na", "Na", "Na", "Na", "Na", "Cl", "Cl", "Cl", "Cl", "Cl", "Cl", "Cl", "Na", "Na", "Na", "Na", "Na", "Na", "Na", "Cl", "Cl", "Cl", "Cl", "Cl", "Cl", "Cl", "Pt", "Pt", "Pt", "Pt", "Pt", "Pt", "Pt", "Pt", "Pt", "Pt", "Pt", "Pt", "Pt", "Pt", "Pt", "Pt", "Pt", "Pt", "Pt", "Pt", "Pt", "Pt", "Pt", "Pt", "Pt", "Pt", "Pt", "Pt", "Pt", "Pt", "Pt", "Pt", "Pt", "Pt", "Pt", "Pt", "Pt", "Pt", "Pt", "Pt", "Pt", "Pt", "Pt", "Pt", "Pt", "Pt", "Pt", "Pt", "Pt", "Pt", "Pt", "Pt", "Pt", "Pt", "Pt", "Pt", "Pt", "Pt", "Pt", "Pt", "Pt", "Pt", "Pt", "Pt"], "positions_angstrom": [[-9.84, 13.779, 5.595], [-5.903, 9.842, 5.595], [-9.84, 9.842, 5.595], [-1.966, 5.905, 5.595], [-5.903, 5.905, 5.595], [-13.776, 13.779, 5.595], [-1.966, 1.969, 5.595], [-11.808, 11.81, 5.5], [-7.872, 7.873, 5.5], [-7.872, 11.81, 5.5], [-3.935, 3.937, 5.5], [-3.935, 7.873, 5.5], [-15.745, 11.81, 5.5], [0.001, 3.937, 5.5], [-11.81, 11.81, 8.342], [-7.873, 7.873, 8.342], [-7.873, 11.81, 8.342], [-3.937, 3.937, 8.342], [-3.937, 7.873, 8.342], [0.0, 0.0, 8.342], [-0.0, 3.937, 8.342], [-9.842, 13.778, 8.342], [-5.905, 9.842, 8.342], [-9.842, 9.842, 8.342], [-1.968, 5.905, 8.342], [-5.905, 5.905, 8.342], [1.968, 1.968, 8.342], [-1.968, 1.968, 8.342], [-9.83, 13.769, 11.161], [-5.921, 9.854, 11.195], [-9.842, 9.838, 11.188], [-1.971, 5.904, 11.189], [-5.92, 5.92, 11.167], [-13.762, 13.761, 11.191], [-1.969, 1.97, 11.162], [-11.825, 11.831, 11.196], [-7.873, 7.873, 11.113], [-7.874, 11.81, 11.132], [-3.936, 3.936, 11.119], [-3.907, 7.848, 11.29], [-15.752, 11.817, 11.125], [0.0, 3.943, 11.327], [-13.812, 17.791, 14.166], [-11.853, 19.767, 14.027], [-14.566, 20.496, 14.119], [-17.254, 21.234, 14.16], [-12.58, 22.483, 14.114], [-15.303, 23.218, 14.041], [-18.009, 23.946, 14.137], [-20.699, 24.682, 14.141], [-23.409, 25.42, 14.14], [-19.965, 21.99, 14.135], [-18.738, 26.657, 14.121], [-21.44, 27.388, 14.138], [-24.145, 28.123, 14.083], [-11.114, 17.048, 14.13], [-22.179, 30.094, 14.15], [-9.134, 19.028, 14.125], [-12.667, 16.658, 16.421], [-10.709, 18.638, 16.365], [-13.4, 19.379, 16.39], [-16.107, 20.098, 16.42], [-11.453, 21.329, 16.39], [-14.162, 22.091, 16.35], [-16.847, 22.815, 16.398], [-19.55, 23.542, 16.417], [-22.262, 24.29, 16.407], [-14.889, 24.776, 16.398], [-17.597, 25.525, 16.389], [-20.297, 26.254, 16.407], [-23.0, 26.993, 16.397], [-25.7, 27.74, 16.397], [-21.037, 28.965, 16.411], [-23.75, 29.692, 16.397], [-11.521, 15.524, 18.63], [-9.553, 17.492, 18.63], [-12.259, 18.23, 18.63], [-14.965, 18.968, 18.63], [-10.291, 20.198, 18.63], [-12.997, 20.936, 18.63], [-15.704, 21.675, 18.63], [-18.41, 22.413, 18.63], [-21.116, 23.151, 18.63], [-13.735, 23.643, 18.63], [-16.442, 24.381, 18.63], [-19.148, 25.119, 18.63], [-21.854, 25.857, 18.63], [-24.561, 26.595, 18.63], [-19.886, 27.826, 18.63], [-22.592, 28.564, 18.63], [-13.817, 17.82, 20.897], [-11.849, 19.788, 20.897], [-14.555, 20.526, 20.897], [-17.262, 21.264, 20.897], [-12.587, 22.495, 20.897], [-15.294, 23.233, 20.897], [-18.0, 23.971, 20.897], [-20.706, 24.709, 20.897], [-23.413, 25.447, 20.897], [-19.968, 22.003, 20.897], [-18.738, 26.677, 20.897], [-21.444, 27.415, 20.897], [-24.151, 28.154, 20.897], [-11.111, 17.082, 20.897], [-22.182, 30.122, 20.897], [-9.142, 19.05, 20.897]]}, "structure_relaxed_by_DFT": {"cell_angstrom": [[3.937, 3.937, 0.0], [-15.746, 11.81, 0.0], [0.0, 0.0, 26.397]], "elements": ["Na", "Na", "Na", "Na", "Na", "Na", "Na", "Cl", "Cl", "Cl", "Cl", "Cl", "Cl", "Cl", "Na", "Na", "Na", "Na", "Na", "Na", "Na", "Cl", "Cl", "Cl", "Cl", "Cl", "Cl", "Cl", "Na", "Na", "Na", "Na", "Na", "Na", "Na", "Cl", "Cl", "Cl", "Cl", "Cl", "Cl", "Cl", "Pt", "Pt", "Pt", "Pt", "Pt", "Pt", "Pt", "Pt", "Pt", "Pt", "Pt", "Pt", "Pt", "Pt", "Pt", "Pt", "Pt", "Pt", "Pt", "Pt", "Pt", "Pt", "Pt", "Pt", "Pt", "Pt", "Pt", "Pt", "Pt", "Pt", "Pt", "Pt", "Pt", "Pt", "Pt", "Pt", "Pt", "Pt", "Pt", "Pt", "Pt", "Pt", "Pt", "Pt", "Pt", "Pt", "Pt", "Pt", "Pt", "Pt", "Pt", "Pt", "Pt", "Pt", "Pt", "Pt", "Pt", "Pt", "Pt", "Pt", "Pt", "Pt", "Pt", "Pt"], "positions_angstrom": [[-9.84, 13.779, 5.595], [-5.903, 9.842, 5.595], [-9.84, 9.842, 5.595], [-1.966, 5.905, 5.595], [-5.903, 5.905, 5.595], [-13.776, 13.779, 5.595], [-1.966, 1.969, 5.595], [-11.808, 11.81, 5.5], [-7.872, 7.873, 5.5], [-7.872, 11.81, 5.5], [-3.935, 3.937, 5.5], [-3.935, 7.873, 5.5], [-15.745, 11.81, 5.5], [0.001, 3.937, 5.5], [-11.81, 11.81, 8.342], [-7.873, 7.873, 8.342], [-7.873, 11.81, 8.342], [-3.937, 3.937, 8.342], [-3.937, 7.873, 8.342], [0.0, 0.0, 8.342], [0.0, 3.937, 8.342], [-9.842, 13.778, 8.342], [-5.905, 9.842, 8.342], [-9.842, 9.842, 8.342], [-1.968, 5.905, 8.342], [-5.905, 5.905, 8.342], [1.968, 1.968, 8.342], [-1.968, 1.968, 8.342], [-9.832, 13.772, 11.141], [-5.905, 9.844, 11.161], [-9.837, 9.84, 11.157], [-1.98, 5.919, 11.171], [-5.903, 5.91, 11.136], [-13.759, 13.762, 11.174], [-1.963, 1.967, 11.14], [-11.833, 11.837, 11.173], [-7.862, 7.863, 11.086], [-7.867, 11.806, 11.094], [-3.917, 3.918, 11.08], [-3.896, 7.842, 11.21], [-15.767, 11.831, 11.073], [-0.005, 3.95, 11.394], [-13.816, 17.812, 14.164], [-11.862, 19.794, 13.998], [-14.582, 20.531, 14.119], [-17.275, 21.269, 14.152], [-12.599, 22.513, 14.114], [-15.326, 23.255, 14.04], [-18.021, 23.974, 14.123], [-20.716, 24.71, 14.124], [-23.415, 25.437, 14.126], [-19.981, 22.014, 14.12], [-18.745, 26.675, 14.104], [-21.443, 27.411, 14.126], [-24.149, 28.145, 14.066], [-11.111, 17.062, 14.122], [-22.173, 30.106, 14.143], [-9.129, 19.044, 14.118], [-12.662, 16.653, 16.393], [-10.718, 18.647, 16.355], [-13.396, 19.379, 16.366], [-16.108, 20.098, 16.395], [-11.452, 21.322, 16.363], [-14.158, 22.086, 16.359], [-16.846, 22.818, 16.376], [-19.56, 23.551, 16.394], [-22.265, 24.289, 16.384], [-14.892, 24.773, 16.374], [-17.595, 25.523, 16.375], [-20.298, 26.256, 16.384], [-23.011, 27.003, 16.381], [-25.703, 27.741, 16.379], [-21.031, 28.958, 16.39], [-23.75, 29.693, 16.377], [-11.52, 15.51, 18.595], [-9.552, 17.478, 18.595], [-12.258, 18.216, 18.595], [-14.965, 18.954, 18.595], [-10.29, 20.185, 18.595], [-12.997, 20.923, 18.595], [-15.703, 21.661, 18.595], [-18.409, 22.399, 18.595], [-21.116, 23.137, 18.595], [-13.735, 23.629, 18.595], [-16.441, 24.367, 18.595], [-19.148, 25.105, 18.595], [-21.854, 25.844, 18.595], [-24.56, 26.582, 18.595], [-19.886, 27.812, 18.595], [-22.592, 28.55, 18.595], [-13.817, 17.806, 20.862], [-11.848, 19.775, 20.862], [-14.555, 20.513, 20.862], [-17.261, 21.251, 20.862], [-12.587, 22.481, 20.862], [-15.293, 23.219, 20.862], [-17.999, 23.957, 20.862], [-20.706, 24.695, 20.862], [-23.412, 25.434, 20.862], [-19.968, 21.989, 20.862], [-18.738, 26.664, 20.862], [-21.444, 27.402, 20.862], [-24.15, 28.14, 20.862], [-11.11, 17.068, 20.862], [-22.182, 30.108, 20.862], [-9.142, 19.036, 20.862]]}, "notes_on_the_results": {"warnings": ["The ceramic's top, from which the height is taken, is at its highest Cl, and 0.23 Å above the bare face's. Of the atoms in its outer 1 Å, 1 of 7 Cl has risen by 0.26 Å and 2 of 7 Na have risen by 0.10 to 0.11 Å. The rest have kept their heights within 0.1 Å."]}, "run_times": ["search of a film's placings with PET-MAD (106 atoms): 65 s on 16 vCPUs (AMD EPYC).", "r²SCAN+rVV10 relaxation of a slab, 5 runs (42 to 106 atoms): 24 to 242 s each on 16 vCPUs (AMD EPYC, Intel Xeon).", "r²SCAN+rVV10 levels of a slab (106 atoms): 92 s on 16 vCPUs (AMD EPYC)."]}